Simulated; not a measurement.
{"formula": "Sc3CSe", "space_group": "P2_1/m", "property": "magnetic ground state among collinear orders", "method": {"name": "r²SCAN", "program": "dft", "known_error": "On metals with no moment on V to Ni or in an f shell in our tests, it told rightly whether a magnet has a net moment or is an antiferromagnet in 4 of 7, gave moments to 7 of 18 that have no magnetic order, and made weak magnets' moments several times too large. Its competing phases and elements may have used any of our builds. Put on one zero, their energies agreed within 0.13 meV per atom in nine of ten, but about one magnetic run in fifty ended in another state."}, "notes": ["The moments are spins alone, and a site's is that within a sphere whose radius is about 0.4 of its atom's shortest bond.", "A label such as Sc1 counts that element's sites, in the structure's order.", "r²SCAN can give a metal moments that are too large, or that the real one lacks, and can choose the wrong order."], "caution": "Some of these results are doubtful; see the notes after them.", "values": {"magnetic_order": "antiferromagnetic", "kind_of_order_is_decided_in_this_method": true, "net_moment_μB_per_formula_unit": 0.0, "site_moments_μB": {"Sc1": [0.08, -0.08], "Sc2": [0.14, -0.14], "Sc3": [0.04, -0.04]}, "list_of_orders": [{"order": "the ground state's order (spins opposed in all of the Sc2–Sc2 pairs at 3.77 Å, all at 3.95 Å and none at 7.26 Å)", "energy_meV_per_magnetic_atom": -14.0}, {"order": "spins opposed in all of the Sc2–Sc2 pairs at 3.77 Å, all at 3.95 Å and all at 7.26 Å", "energy_meV_per_magnetic_atom": -10.7}, {"order": "spins opposed in none of the Sc2–Sc2 pairs at 3.77 Å, all at 3.95 Å and none at 7.26 Å", "energy_meV_per_magnetic_atom": -2.9}, {"order": "spins opposed in none of the Sc2–Sc2 pairs at 3.77 Å, all at 3.95 Å and all at 7.26 Å", "energy_meV_per_magnetic_atom": -1.6}, {"order": "parallel spins", "energy_meV_per_magnetic_atom": 0}]}, "structure": {"cell": {"a": 6.474, "b": 3.446, "c": 8.589, "beta": 107.33}, "sites": [["Sc", "2e", 0.0666, 0.25, 0.3732], ["Sc", "2e", 0.2323, 0.25, 0.9253], ["Sc", "2e", 0.5823, 0.25, 0.3194], ["C", "2e", 0.1856, 0.25, 0.6488], ["Se", "2e", 0.7746, 0.25, 0.8222]], "relaxed_in": "r²SCAN", "starting_structure": "a calculated one from the Alexandria database"}, "ground_state": {"method": "r²SCAN", "program": "dft", "energy_above_hull_meV_per_atom": 74}, "notes_on_the_results": {"notes": ["By their coarse meshes of k-points, the list's energies can be several meV off.", "Another structure of this formula, one built by analogy with a form of Ti₃CSe, in space group Cmcm, lies 59 meV per atom below the crystal.", "Spins are parallel out to 3.45 Å, and opposed in all of the Sc2–Sc2 pairs at 3.74 Å and in all at 4.00 Å. The pairs that Se bridges at over 140° are Sc–Se–Sc at 5.50 Å (160°), all opposed.", "This is the lowest state found from 11 collinear starts. The list's distances and energies, per magnetic atom, are from rougher runs with fewer k-points, on the structure relaxed from parallel spins. With the two compared states relaxed and with the full k-points, this state lies 17.1 meV per magnetic atom below parallel spins. Most of the moment lies outside the spheres of the atoms that count as magnetic, so these energies aren't couplings between those atoms' spins. The list leaves out further states, from +1.1 up. The atoms that count as magnetic here are 2/3 of the Sc."]}}